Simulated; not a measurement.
{"formula": "YCo3B2", "space_group": "P6/mmm", "property": "relaxed structure and ground state", "method": {"name": "HSEsol", "program": "dft", "in_general": "The crystal is relaxed with density functional theory in a plane-wave PAW code, using HSEsol, a hybrid of PBEsol with a quarter of exact exchange at short range, with spin. DFT starts from a learned potential's guess (PET-MAD or PET-OMat) where that lies near the starting structure, and from the starting structure too where the guess goes far. A few collinear magnetic orders are tried wherever a moment survives, and the relaxation keeps the starting symmetry unless such an order lowers it. All this is at 0 K, for perfectly ordered crystals, without zero-point energy, spin–orbit coupling, a Hubbard U or long-range dispersion forces. Here r²SCAN relaxes each crystal first and searches its magnetic orders. HSEsol then relaxes it again on a coarser k-mesh, and its energy is corrected to the usual mesh by the change that r²SCAN shows between the two. In HSE06, where we tested it, that leaves an error of about 2 meV per atom in an insulator, and up to 20 in a metal. Where both functionals give a crystal no moments and a gap of over 0.15 eV, and r²SCAN shows that the coarser mesh displaces its structure, that is corrected in the same way.", "caveats": ["In a magnetic alloy or element, HSEsol has several states of the d orbitals, and one of lower symmetry may lie below this one. In our tests in HSE06 one did in four of eight such metals, by 0.04 to 0.21 eV per atom. Opposed spins can themselves lower the symmetry and reach such a state, so the difference between the two orders may be off by as much.", "The hcp Co that was compared keeps the crystal's symmetry. In our tests in HSE06, a state of its d orbitals with lower symmetry lay up to 0.11 eV per atom below that, though still above fcc Co.", "HSEsol keeps HSE06's screening length, which HSE06's authors chose partly by its agreement with 13 solids' measured band gaps."]}, "notes": ["In a magnetic alloy or element, HSEsol has several states of the d orbitals, and one of lower symmetry may lie below this one. In our tests in HSE06 one did in four of eight such metals, by 0.04 to 0.21 eV per atom. Opposed spins can themselves lower the symmetry and reach such a state, so the difference between the two orders may be off by as much.", "HSEsol began from r²SCAN's result, and ran on a coarser k-mesh. Its energy is corrected to the usual mesh by the change that r²SCAN shows between the two, which in a metal leaves it uncertain by 5 to 20 meV per atom.", "The hcp Co that was compared keeps the crystal's symmetry. In our tests in HSE06, a state of its d orbitals with lower symmetry lay up to 0.11 eV per atom below that, though still above fcc Co."], "values": {"volume_Å3_per_atom": 10.6, "density_g_per_cm3": 7.5, "formation_energy_eV_per_atom": -0.342, "band_gap_eV": 0.0, "magnetic_order": "antiferromagnetic", "net_spin_moment_μB_per_formula_unit": 0.0, "largest_atomic_spin_moment_μB": 1.06}, "structure": {"cell": {"a": 5.023, "c": 2.911}, "sites": [["Y", "1a", 0, 0, 0], ["Co", "3g", 0.5, 0, 0.5], ["B", "2c", "1/3", "2/3", 0]], "relaxed_in": "HSEsol", "starting_structure": "a measured one from the Crystallography Open Database", "before_relaxation": {"space_group": "P6/mmm", "cell": {"a": 5.051, "c": 3.035}, "sites": [["Y", "1a", 0, 0, 0], ["Co", "3g", 0.5, 0, 0.5], ["B", "2c", "1/3", "2/3", 0]]}}, "measured": ["Measured at an unlisted temperature: a = 5.051 Å and c = 3.035 Å (Ido et al., Journal of Applied Physics, 1994; COD 1510628). The relaxed volume is 5.2% smaller."], "notes_on_the_results": {"notes": ["Relaxed YCo₃B₂: space group P6/mmm, 6 atoms in the primitive cell, 10.60 Å³ per atom, 7.50 g/cm³", "Neighbours: Y has 6 B at 2.90 Å, 12 Co at 2.90 Å and 2 Y at 2.91 Å. Co has 4 B at 2.05 Å, 4 Co at 2.51 Å and 4 Y at 2.90 Å. B has 6 Co at 2.05 Å and 3 Y at 2.90 Å [BCo₆Y₃ tricapped trigonal prism].", "Formation energy: −0.342 eV per atom, from hcp Y (space group P6_3/mmc, ferromagnetic in the lowest state that our search found in HSEsol, unlike the real metal), ferromagnetic fcc Co (space group Fm-3m; HSEsol puts this form 172 meV per atom lower than hcp Co) and α-rhombohedral B (space group R-3m).", "Magnetism: antiferromagnetic, with no net moment. Spins are opposed in 2/3 of the Co–Co pairs at 2.51 Å and in none at 2.91 Å. The spins form (110) layers 1.3 Å apart, two up and two down. The moments within atomic spheres, whose radii are about 0.4 of each atom's shortest bond and so grow with it, are Y ±0.04; Co ±1.06 and ±0.99 μB. r²SCAN searched the magnetic orders from nine collinear starts, and its best with opposed spins was then relaxed in HSEsol, as were parallel spins. In HSEsol it lies 68 meV per Co below them, give or take 40 on these k-meshes. In r²SCAN itself, the best order with opposed spins lies 16.4 meV per Co below parallel spins.", "r²SCAN had relaxed the crystal to 10.75 Å³ per atom.", "Band gap (HSEsol): none, so it is a metal."]}, "run_times": {"this_calculation": ["r²SCAN single point, 13 runs: from 4 s (6 atoms, 588 k-points, light settings) to 30 s (12 atoms, 288 k-points, spin-polarised, light settings) on 4 vCPUs, summing to 3.1 min.", "r²SCAN single point, 3 runs (12 atoms, spin-polarised): from 13 s (850 k-points) to 13 s (672 k-points) on 16 vCPUs (AMD EPYC), summing to 39 s.", "r²SCAN relaxation, 2 runs (spin-polarised): 18 s (6 atoms, 768 k-points, 6 steps) and 5.7 min (12 atoms, 850 k-points, 5 steps) on 4 vCPUs.", "r²SCAN single point, 4 runs (12 atoms, spin-polarised, light settings): from 19 s (294 k-points) to 73 s (288 k-points) on 4 vCPUs (AMD EPYC), summing to 3.2 min.", "HSEsol single point, 6 runs (spin-polarised): from 41 s (6 atoms, 324 k-points) to 9.8 min (12 atoms, 162 k-points) on 16 vCPUs, summing to 21 min.", "HSEsol relaxation, 2 runs (spin-polarised): 6.2 min (6 atoms, 324 k-points, 6 steps) and 23 min (12 atoms, 162 k-points, 5 steps) on 16 vCPUs (AMD EPYC).", "Together these used 14 vCPU-hours."]}}